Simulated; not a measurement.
{"material": "amorphous Nb₂Zr₂O₉ on GaN", "family": "amorphous insulators on GaN and silicon carbide", "design": {"channel": "GaN", "host": "Zr", "guest": "Nb", "share": 0.5, "nitrogen": 0}, "what": "one cell of amorphous Nb₂Zr₂O₉", "formula": "Nb16Zr16O72", "method": "Quenched from the melt with the learned potential PET-MAD, which also gave the vibrations, and relaxed with its cell in r²SCAN (our DFT code). The gap with vibrations is from one snapshot, so its difference from the gap at rest is noisy. A gap is at Γ. It passes over one filled level for every 20 anions, and up to as many empty ones that are spread over fewer than ten atoms. The number of empty levels that are passed over is 1 in r²SCAN, 1 in HSE06, and in dielectric-dependent PBE0 1 at rest and 2 in the snapshot. So those four gaps may not all end on the same level. With 1 empty level passed over in each, and the same filled ones, the gaps would be 3.85, 4.90, 5.53 and 5.24 eV. Our DFT code is version 0.2.0, and VASP is version 6.6.1, in our patched build r10. PET-MAD gives forces in two ways, as the gradient of its energy and by a quicker direct prediction, which needn't agree with it. This cell was quenched with the gradient, and the glasses in the method's own check against measurements with the direct forces. The optical permittivity is from r²SCAN in VASP.", "check_against_measurements": {"summary": "Barriers for holes were compared with 18 photoemission values from three groups, mostly of simple oxides on GaN. A change of insulator within one group's values was 0.63 eV off, against 1.03 eV for predicting no change, but among the metal oxides alone it was hardly better than predicting no change. Barriers for electrons failed the same check (1.6 eV off, no better than no change), and oxynitrides, the interface's own dipole and the other properties are unchecked.", "properties": {"barrier for holes": {"bar": "missed, with an error in a change of 0.63 eV, where 0.5 was allowed and predicting no change gives 1.03", "least_change_taken_as_resolved": "0.65 eV"}}, "failed": {"barrier for electrons": "an error in a change of 1.63 eV, against a bar of 0.50 and 1.60 for predicting no change"}}, "known_limit": "Against 12 measured cases on GaN and SiC, ten of this method's conduction edges were within about 0.8 eV, as often high as low. MgO's was about 3 eV too low, and that of an oxide of Al and Ti 1.5 eV too high. So a change in the barrier for electrons between insulators was no better than predicting none.", "caveats": ["By our own rule, a cell is partly crystallised if its cations' strongest Bragg peak is over half a perfect crystal's. Glassy ones have 0.15 to 0.4 of it, and some lie between.", "The hybrid's gaps of these glasses can miss those of real films by about 2 eV either way. Silica's is 9.9 eV against a measured 8.9 (Afanas'ev and Stesmans, 2000), and MgO's barriers on GaN are 2.3 eV for holes and 0.1 for electrons, against a measured 1.2 and 2.8 (Supardan and colleagues, 2019)."], "quench_ps": 14.1, "partly_crystallised": false, "density_g_cm3": 4.494, "optical_permittivity_zz": 4.248, "gap_ev": {"r2scan": 3.849, "hse06": 4.901, "dielectric_dependent_pbe0": 5.535, "dielectric_dependent_pbe0_with_vibrations": 5.316}, "cations": {"Nb": {"anions_around": 5.375, "median_bond_angstrom": 1.952}, "Zr": {"anions_around": 6.0, "median_bond_angstrom": 2.098}}, "largest_force_left_ev_angstrom": 0.028, "structure_from_learned_potential": {"lattice_angstrom": [[11.479, 0.0, 0.0], [0.0, 11.479, 0.0], [0.0, 0.0, 11.479]], "sites_fractional": [["O", 0.0148, 0.1437, 0.889], ["Nb", 0.7276, 0.8826, 0.0356], ["Zr", 0.5913, 0.9071, 0.7516], ["O", 0.3379, 0.1566, 0.5509], ["Nb", 0.487, 0.7526, 0.4838], ["O", 0.1422, 0.4448, 0.9705], ["O", 0.5319, 0.2956, 0.5014], ["Nb", 0.9884, 0.7677, 0.1969], ["O", 0.2963, 0.8168, 0.9417], ["O", 0.631, 0.9416, 0.9205], ["Zr", 0.4717, 0.7879, 0.2014], ["O", 0.6042, 0.2871, 0.9215], ["O", 0.8759, 0.6635, 0.2954], ["O", 0.3394, 0.4214, 0.5329], ["O", 0.7228, 0.4466, 0.4469], ["Zr", 0.3619, 0.2784, 0.4199], ["O", 0.4764, 0.3849, 0.3141], ["O", 0.4121, 0.5165, 0.8779], ["Zr", 0.1159, 0.1489, 0.2478], ["O", 0.9476, 0.8254, 0.5172], ["O", 0.9344, 0.4983, 0.4668], ["Nb", 0.7857, 0.8208, 0.5214], ["O", 0.8039, 0.7708, 0.9343], ["O", 0.9191, 0.5264, 0.9175], ["O", 0.4234, 0.1962, 0.0554], ["O", 0.2197, 0.2606, 0.3283], ["O", 0.4748, 0.6008, 0.5702], ["O", 0.1464, 0.5831, 0.4783], ["O", 0.2213, 0.0089, 0.2505], ["O", 0.4676, 0.3206, 0.7473], ["Zr", 0.0054, 0.6596, 0.54], ["Zr", 0.5052, 0.4233, 0.6102], ["Zr", 0.6478, 0.3048, 0.36], ["O", 0.4364, 0.96, 0.1231], ["O", 0.3201, 0.6979, 0.7541], ["O", 0.4356, 0.8688, 0.3611], ["O", 0.1838, 0.9715, 0.491], ["Zr", 0.2453, 0.8616, 0.3651], ["O", 0.7367, 0.5805, 0.7478], ["Nb", 0.8559, 0.1078, 0.4498], ["O", 0.4782, 0.6474, 0.3097], ["O", 0.1664, 0.0781, 0.0276], ["O", 0.4943, 0.8468, 0.6124], ["O", 0.7183, 0.4373, 0.2336], ["O", 0.8586, 0.8549, 0.1572], ["Zr", 0.4248, 0.5131, 0.2083], ["Nb", 0.4097, 0.678, 0.9039], ["O", 0.1132, 0.6686, 0.8712], ["O", 0.495, 0.4206, 0.0735], ["Zr", 0.2599, 0.9295, 0.0835], ["Nb", 0.228, 0.0596, 0.6159], ["O", 0.6726, 0.3796, 0.6688], ["Zr", 0.2764, 0.5899, 0.5847], ["Zr", 0.1055, 0.4721, 0.1418], ["O", 0.2561, 0.4981, 0.213], ["Nb", 0.187, 0.8014, 0.7885], ["O", 0.9685, 0.5617, 0.6898], ["O", 0.311, 0.7411, 0.4849], ["Zr", 0.8095, 0.4807, 0.6087], ["O", 0.4316, 0.6587, 0.0742], ["O", 0.7308, 0.2047, 0.488], ["O", 0.0404, 0.3376, 0.8187], ["O", 0.6273, 0.2405, 0.1774], ["O", 0.6454, 0.7692, 0.4383], ["Zr", 0.4306, 0.3422, 0.9218], ["Nb", 0.5063, 0.1148, 0.1606], ["O", 0.0823, 0.7976, 0.3255], ["O", 0.0795, 0.8777, 0.0889], ["Nb", 0.9504, 0.2097, 0.7216], ["O", 0.7886, 0.9635, 0.4212], ["O", 0.687, 0.5415, 0.9975], ["Zr", 0.6381, 0.2273, 0.7579], ["Nb", 0.0744, 0.5187, 0.818], ["O", 0.0058, 0.1311, 0.3796], ["Nb", 0.8495, 0.5083, 0.3266], ["Nb", 0.7878, 0.6108, 0.8943], ["Nb", 0.0116, 0.9997, 0.9821], ["O", 0.8164, 0.2733, 0.0465], ["O", 0.8046, 0.1907, 0.7923], ["O", 0.1127, 0.1523, 0.6749], ["O", 0.9613, 0.4341, 0.2386], ["Nb", 0.1264, 0.2623, 0.9485], ["O", 0.2877, 0.7978, 0.198], ["O", 0.7379, 0.8727, 0.6674], ["Zr", 0.6728, 0.3811, 0.0682], ["O", 0.9108, 0.3341, 0.6327], ["O", 0.8126, 0.6575, 0.5476], ["O", 0.2647, 0.9465, 0.7307], ["O", 0.5697, 0.0736, 0.7234], ["Nb", 0.8071, 0.1414, 0.1356], ["O", 0.5384, 0.7463, 0.8462], ["O", 0.4603, 0.1504, 0.3088], ["O", 0.1282, 0.7427, 0.65], ["O", 0.8469, 0.014, 0.9896], ["O", 0.1986, 0.5005, 0.7207], ["O", 0.1086, 0.2855, 0.1145], ["O", 0.6298, 0.7953, 0.1264], ["O", 0.8053, 0.1936, 0.2907], ["O", 0.9667, 0.0954, 0.1465], ["O", 0.2731, 0.2604, 0.8922], ["O", 0.672, 0.0332, 0.1336], ["O", 0.0618, 0.9062, 0.859], ["O", 0.0386, 0.6347, 0.1209], ["O", 0.9088, 0.094, 0.6039]]}, "structure_after_r2scan": {"lattice_angstrom": [[11.735, 0.171, 0.025], [0.171, 11.356, -0.02], [0.025, -0.02, 11.364]], "sites_fractional": [["O", 0.0108, 0.1456, 0.8922], ["Nb", 0.7303, 0.8797, 0.0446], ["Zr", 0.5892, 0.9064, 0.7542], ["O", 0.3404, 0.1583, 0.5553], ["Nb", 0.4841, 0.7573, 0.4879], ["O", 0.1432, 0.4409, 0.9677], ["O", 0.5356, 0.2937, 0.501], ["Nb", 0.9942, 0.77, 0.2004], ["O", 0.288, 0.8139, 0.9412], ["O", 0.6355, 0.9311, 0.9247], ["Zr", 0.4743, 0.7898, 0.2024], ["O", 0.6047, 0.2878, 0.9182], ["O", 0.8896, 0.6622, 0.3016], ["O", 0.3442, 0.4239, 0.5286], ["O", 0.7266, 0.4481, 0.4448], ["Zr", 0.3663, 0.2748, 0.42], ["O", 0.4786, 0.3849, 0.3134], ["O", 0.4049, 0.5169, 0.8786], ["Zr", 0.1122, 0.1553, 0.2578], ["O", 0.9378, 0.8264, 0.5161], ["O", 0.9356, 0.4888, 0.464], ["Nb", 0.7797, 0.8212, 0.5197], ["O", 0.8118, 0.7657, 0.9466], ["O", 0.9225, 0.5194, 0.9138], ["O", 0.4298, 0.1979, 0.0523], ["O", 0.2209, 0.2602, 0.3363], ["O", 0.473, 0.6044, 0.5716], ["O", 0.147, 0.581, 0.4721], ["O", 0.2148, 0.0114, 0.2479], ["O", 0.4708, 0.322, 0.7448], ["Zr", 0.0025, 0.6578, 0.5257], ["Zr", 0.5057, 0.4265, 0.6089], ["Zr", 0.6523, 0.3079, 0.3618], ["O", 0.4356, 0.9602, 0.1187], ["O", 0.3121, 0.696, 0.7489], ["O", 0.4312, 0.8722, 0.3627], ["O", 0.1857, 0.9798, 0.4873], ["Zr", 0.2444, 0.8615, 0.3649], ["O", 0.7445, 0.5892, 0.7464], ["Nb", 0.855, 0.1079, 0.4562], ["O", 0.4762, 0.6479, 0.3099], ["O", 0.1667, 0.0763, 0.0156], ["O", 0.4862, 0.8538, 0.6169], ["O", 0.7226, 0.4375, 0.2309], ["O", 0.8626, 0.8569, 0.167], ["Zr", 0.423, 0.5138, 0.208], ["Nb", 0.4028, 0.6804, 0.903], ["O", 0.1108, 0.665, 0.867], ["O", 0.4949, 0.4227, 0.0709], ["Zr", 0.2609, 0.9318, 0.0824], ["Nb", 0.2285, 0.0639, 0.6162], ["O", 0.6704, 0.3896, 0.6689], ["Zr", 0.2734, 0.5889, 0.5805], ["Zr", 0.1088, 0.47, 0.1392], ["O", 0.2585, 0.4963, 0.2057], ["Nb", 0.1787, 0.7979, 0.7817], ["O", 0.9716, 0.5627, 0.6819], ["O", 0.3101, 0.7419, 0.4847], ["Zr", 0.8095, 0.483, 0.6078], ["O", 0.4352, 0.6634, 0.0729], ["O", 0.7355, 0.2105, 0.4991], ["O", 0.0462, 0.3342, 0.8163], ["O", 0.6259, 0.2403, 0.1803], ["O", 0.6379, 0.7715, 0.4406], ["Zr", 0.4306, 0.3409, 0.9188], ["Nb", 0.5101, 0.1135, 0.1587], ["O", 0.0861, 0.794, 0.3318], ["O", 0.081, 0.881, 0.0936], ["Nb", 0.9495, 0.2076, 0.7264], ["O", 0.7822, 0.9676, 0.4234], ["O", 0.6909, 0.5399, 0.9957], ["Zr", 0.6436, 0.2302, 0.7529], ["Nb", 0.0735, 0.5146, 0.81], ["O", 0.001, 0.1372, 0.3865], ["Nb", 0.8529, 0.5057, 0.3235], ["Nb", 0.7935, 0.6083, 0.8964], ["Nb", 0.0104, 0.9989, 0.9837], ["O", 0.8118, 0.2703, 0.0466], ["O", 0.8044, 0.1924, 0.7955], ["O", 0.111, 0.1561, 0.672], ["O", 0.9631, 0.4307, 0.2325], ["Nb", 0.133, 0.2565, 0.9462], ["O", 0.2914, 0.7997, 0.1979], ["O", 0.7337, 0.8674, 0.6701], ["Zr", 0.6678, 0.3806, 0.0672], ["O", 0.9081, 0.3347, 0.6388], ["O", 0.8119, 0.6555, 0.5367], ["O", 0.2542, 0.9449, 0.7302], ["O", 0.574, 0.0756, 0.7296], ["Nb", 0.8088, 0.1397, 0.1378], ["O", 0.5267, 0.748, 0.8428], ["O", 0.4566, 0.1453, 0.306], ["O", 0.1187, 0.7455, 0.6425], ["O", 0.8475, 0.0116, 0.9971], ["O", 0.1983, 0.4956, 0.7149], ["O", 0.1158, 0.2825, 0.1148], ["O", 0.6349, 0.7933, 0.1371], ["O", 0.8024, 0.1928, 0.296], ["O", 0.9687, 0.1014, 0.1484], ["O", 0.2771, 0.2559, 0.8888], ["O", 0.6742, 0.0324, 0.1371], ["O", 0.0541, 0.9033, 0.8588], ["O", 0.0406, 0.6359, 0.1198], ["O", 0.9108, 0.0887, 0.6102]]}, "run_times": ["r²SCAN and HSE06 on the channel's crystal in our DFT code (4 atoms): 11 s on 16 vCPUs (Intel Xeon).", "melt and quench of the insulator on the channel with PET-MAD, 10 runs (281 atoms): 686 to 1,755 s each on 16 vCPUs (AMD EPYC, Intel Xeon).", "r²SCAN relaxation of the stack in our DFT code, 10 runs (371 atoms): 655 to 1,370 s each on 16 vCPUs (Intel Xeon).", "melt, quench and vibrations of the glass with PET-MAD, on its energy's gradient, 6 runs (104 atoms): 2,337 to 2,603 s each on 4 vCPUs (Intel Xeon).", "r²SCAN relaxation of the glass in our DFT code, 6 runs (104 atoms): 203 to 690 s each on 16 vCPUs (AMD EPYC, Intel Xeon).", "levels of the glass in our DFT code, once with HSE06 and twice with dielectric-dependent PBE0, 6 runs (104 atoms): 228 to 450 s each on 16 vCPUs (AMD EPYC, Intel Xeon)."]}